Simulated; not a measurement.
{"formula": "CrP4", "space_group": "C2/c", "property": "electric field gradients and quadrupole couplings", "method": {"name": "r²SCAN", "program": "dft", "known_error": "In our tests on 74 crystals, none a known magnet or with a U, 83 quadrupole couplings lay typically 10% from the measured ones, but small ones can be far off, and in four salts with nearly degenerate d orbitals Fe's Mössbauer splittings were mostly 1.6 to 3 times too large."}, "notes": ["The gradients are for atoms at rest. Vzz is the tensor's principal value of largest size. A coupling is the size of eQVzz/h, for the isotope's tabulated quadrupole moment Q (Stone, IAEA, INDC(NDS)-0833, 2021). A site's number counts its element's sites in the structure's order.", "The gradients are those of the magnetic state, whose order, uneven filling of the orbitals or slight distortion can give a site a gradient or an asymmetry that the structure's symmetry forbids. Where it makes a site's atoms differ, the largest is given. An NQR line leaves out the hyperfine field of that order, which would split it.", "The remaining notes are on the crystal's structure and ground state.", "A crystal with this formula and space group has been made, but this one began from another, predicted structure, and needn't have the same arrangement of atoms.", "r²SCAN puts the magnetic metals Cr, Fe and Co too low in energy beside many of their compounds, so one that has been made can seem unstable, most of all where that element is among its competing phases.", "r²SCAN can give a metal moments that are too large, or that the real one lacks, and can choose the wrong order."], "caution": "Some of these results are doubtful; see the notes after them.", "structure": {"cell": {"a": 10.831, "b": 5.166, "c": 22.537, "beta": 96.15}, "sites": [["Cr", "8f", 0.0682, 0.1137, 0.433], ["Cr", "8f", 0.1823, 0.321, 0.3155], ["P", "8f", 0.023, 0.0347, 0.3292], ["P", "8f", 0.0263, 0.3685, 0.8], ["P", "8f", 0.0834, 0.1799, 0.5383], ["P", "8f", 0.0871, 0.4215, 0.0747], ["P", "8f", 0.1596, 0.4831, 0.6692], ["P", "8f", 0.1704, 0.1385, 0.2135], ["P", "8f", 0.2206, 0.1956, 0.9505], ["P", "8f", 0.2257, 0.4065, 0.4186]], "relaxed_in": "r²SCAN", "starting_structure": "a guess, made by putting other elements into another crystal's structure, and relaxing or resizing it with learned potentials"}, "values": {"sites": {"Cr1": {"Vzz_1e21_V_per_m2": 2.18, "asymmetry": 0.44, "Vzz_axis": "at 88° to its shortest bond (to P)", "isotope": "53Cr", "quadrupole_coupling_size_MHz": 7.91, "highest_NQR_line_MHz": 4.08}, "Cr2": {"Vzz_1e21_V_per_m2": 2.38, "asymmetry": 0.52, "Vzz_axis": "towards a neighbouring P", "isotope": "53Cr", "quadrupole_coupling_size_MHz": 8.65, "highest_NQR_line_MHz": 4.51}, "P1": {"Vzz_1e21_V_per_m2": -8.26, "asymmetry": 0.87}, "P2": {"Vzz_1e21_V_per_m2": -7.73, "asymmetry": 0.36}, "P3": {"Vzz_1e21_V_per_m2": -9.61, "asymmetry": 0.6}, "P4": {"Vzz_1e21_V_per_m2": -6.87, "asymmetry": 0.13}, "P5": {"Vzz_1e21_V_per_m2": -6.97, "asymmetry": 0.12}, "P6": {"Vzz_1e21_V_per_m2": -8.97, "asymmetry": 0.54}, "P7": {"Vzz_1e21_V_per_m2": -6.61, "asymmetry": 0.2}, "P8": {"Vzz_1e21_V_per_m2": -7.49, "asymmetry": 0.97}}}, "ground_state": {"method": "r²SCAN", "program": "dft", "energy_above_hull_meV_per_atom": 19, "magnetic_order": "antiferromagnetic"}, "notes_on_the_results": {"notes": ["At Cr1, a coarser mesh of k-points changes the gradient by 5%.", "At Cr2, a coarser mesh of k-points changes the gradient by 9%.", "By Löwdin's projections, Cr1's d orbitals hold 5.32 electrons, and dxy + dx²−y² − (dxz + dyz)/2 − dz² is +0.12, with z along the axis of Vzz; Cr2's d orbitals hold 5.22 electrons, and dxy + dx²−y² − (dxz + dyz)/2 − dz² is +0.17, with z along the axis of Vzz. These counts move charge from anions to cations, so they compare only between sites with like neighbours, and to about 0.03 electron. A positive imbalance makes Vzz more positive, but uneven p orbitals, which aren't counted, often outweigh it.", "At P1, P2, P3, P4, P5, P6, P7 and P8, a coarser mesh of k-points may change the gradient by up to a quarter, or by 0.04 × 10²¹ V/m² where it is small.", "Where the asymmetry is near 1, Vzz's sign and axis say little.", "The remaining notes are on the crystal's structure and ground state.", "The crystal lies 19 meV per atom above another structure of this formula, one built by analogy with a form of MnP₄, in space group C2/c too but with its atoms arranged differently."]}, "run_times": {"this_property": ["r²SCAN single point with electric field gradients, 2 runs (40 atoms, spin-polarised): 3.3 min (96 k-points) and 6.4 min (160 k-points) on 16 vCPUs (Intel Xeon).", "r²SCAN single point (40 atoms, 160 k-points, spin-polarised): 9.3 min on 16 vCPUs (Intel Xeon).", "Together these used 5.1 vCPU-hours."]}}